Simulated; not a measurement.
{"formula": "Hf5Fe4Pt", "space_group": "P4/mmm", "property": "magnetic ground state among collinear orders", "method": {"name": "r²SCAN", "program": "dft", "known_error": "On metals of V to Ni other than oxides and halides in our tests, it told rightly whether a magnet has a net moment or is an antiferromagnet in 82 of 96, made strong magnets' net moments 14% too large on average, and gave moments to 13 of 22 that have no magnetic order. Its competing phases and elements may have used any of our builds. Put on one zero, their energies agreed within 0.13 meV per atom in nine of ten, but about one magnetic run in fifty ended in another state."}, "notes": ["The moments are spins alone, and a site's is that within a sphere whose radius is about 0.4 of its atom's shortest bond.", "A label such as Fe1 counts that element's sites, in the structure's order.", "The values with spin–orbit coupling rest on a further run, with no atom moved and the spins started along c. All the others leave it out.", "r²SCAN puts the magnetic metals Cr, Fe and Co too low in energy beside many of their compounds, so one that has been made can seem unstable, most of all where that element is among its competing phases.", "Plain r²SCAN's moments in the antiferromagnetic metals that we tested were about right where the measured ones are large, but 1 to 2 μB too high where those are about 2 μB or less. Plain r²SCAN also gives moments, small or large, to many metals that have no magnetic order."], "caution": "Some of these results are doubtful; see the notes after them.", "structure": {"cell": {"a": 3.179, "c": 15.963}, "sites": [["Hf", "1a", 0, 0, 0], ["Hf", "2g", 0, 0, 0.1952], ["Hf", "2g", 0, 0, 0.3909], ["Fe", "2h", 0.5, 0.5, 0.0989], ["Fe", "2h", 0.5, 0.5, 0.2985], ["Pt", "1d", 0.5, 0.5, 0.5]], "relaxed_in": "r²SCAN", "starting_structure": "a calculated one from the Alexandria database"}, "values": {"magnetic_order": "antiferromagnetic", "kind_of_order_is_decided_in_this_method": true, "net_moment_μB_per_formula_unit": 0.0, "site_moments_μB": {"Fe1": [1.24, -1.24], "Fe2": [1.36, -1.36], "Pt": [0.06, -0.06]}, "with_spin_orbit": {"sizes_of_spin_moments_μB": {"Fe": {"from": 1.23, "to": 1.37}}}, "without_it_on_the_same_k_points": {"sizes_of_spin_moments_μB": {"Fe": {"from": 1.24, "to": 1.38}}}, "list_of_orders": [{"order": "spins opposed in all of the Fe1–Fe1 pairs at 3.13 Å, none at 3.18 Å, none of the Fe1–Fe2 pairs at 3.18 Å and none of the Fe2–Fe2 pairs at 6.45 Å", "energy_meV_per_magnetic_atom": -4.6}, {"order": "spins opposed in all of the Fe1–Fe1 pairs at 3.13 Å, none at 3.18 Å, all of the Fe1–Fe2 pairs at 3.18 Å and none of the Fe2–Fe2 pairs at 6.45 Å", "energy_meV_per_magnetic_atom": -2.8}, {"order": "the ground state's order (spins opposed in none of the Fe1–Fe1 pairs at 3.13 Å, half at 3.18 Å, none of the Fe1–Fe2 pairs at 3.18 Å and none of the Fe2–Fe2 pairs at 6.45 Å)", "energy_meV_per_magnetic_atom": -0.7}, {"order": "parallel spins", "energy_meV_per_magnetic_atom": 0}]}, "ground_state": {"method": "r²SCAN", "program": "dft", "energy_above_hull_meV_per_atom": 87}, "notes_on_the_results": {"notes": ["By their coarse meshes of k-points, the list's energies can be several meV off.", "Spins are parallel out to 3.16 Å, and opposed in half of the Fe1–Fe1 pairs at 3.18 Å and in half of the Fe2–Fe2 pairs at 3.18 Å. The spins form alternating (100) layers, 3.2 Å apart.", "This is the lowest state found from 31 collinear starts. The list's distances and energies, per Fe, are from rougher runs with fewer k-points, on the structure relaxed from parallel spins. With the two compared states relaxed and with the full k-points, this state lies 5.4 meV per Fe below parallel spins. The order that is lowest in the list ends 3.1 meV per Fe above this one. The list leaves out further states, from +6.2 up.", "In its magnetic order, a distortion strains the crystal by up to 0.9%, which is averaged out in the structure that is given."]}}